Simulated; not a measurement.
{"formula": "C4H12Si", "space_group": "Pnma", "property": "Bader charges", "method": {"name": "r²SCAN+rVV10, with Bader's analysis of the density", "program": "our DFT code", "known_error": "In our tests on over 100 crystals, our DFT code's and VASP's mean charges of an element differed by 0.01 e in the median, and by about 0.3 e at most, in perchlorates, where our DFT code's match a calculation with all the electrons."}, "notes": ["A Bader charge is not an oxidation state: in a salt it's usually smaller, and in an alloy it also counts how the atoms share the space.", "Our own script averages the atoms' charges, and gives any maximum of the density on a bond between two like atoms of a non-metal or metalloid to those atoms.", "The remaining notes are on the crystal's structure and ground state.", "In a crystal of molecules, the gap in r²SCAN+rVV10 was typically 35 to 45% narrower than by G₀W₀ in our tests."], "structure": {"cell": {"a": 12.685, "b": 7.963, "c": 6.149}, "sites": [["Si", "4c", 0.1542, 0.25, 0.1313], ["C", "4c", 0.1516, 0.25, 0.8265], ["C", "4c", 0.2952, 0.25, 0.2223], ["C", "8d", 0.0854, 0.059, 0.2382], ["H", "4c", 0.071, 0.25, 0.7633], ["H", "4c", 0.3015, 0.25, 0.3996], ["H", "8d", 0.003, 0.0576, 0.1869], ["H", "8d", 0.0864, 0.0578, 0.416], ["H", "8d", 0.1218, 0.5574, 0.1812], ["H", "8d", 0.163, 0.6398, 0.6611], ["H", "8d", 0.1918, 0.1392, 0.7621]], "relaxed_in": "r²SCAN+rVV10", "starting_structure": "a calculated one from the Materials Project"}, "values": {"mean_charges_e": {"Si": 2.93, "C": -0.78, "H": 0.02}, "mean_basin_volumes_Å3": {"Si": 4.5, "C": 14.6, "H": 7.4}}, "ground_state": {"method": "r²SCAN+rVV10", "program": "our DFT code", "energy_above_hull_meV_per_atom": 32, "magnetic_order": "none"}, "notes_on_the_results": {"notes": ["The basins leave out 3% of the cell, where the density is under 0.001 electrons per bohr³."]}, "run_times": {"this_property": ["Our DFT code, r²SCAN+rVV10 single point with Bader charges (68 atoms, 72 k-points): 25 s on 16 vCPUs (AMD EPYC)."]}}